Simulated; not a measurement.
{"formula": "Li2CuCl4", "space_group": "C2/m", "property": "relaxed structure and formation energy", "method": {"name": "r²SCAN+U (U = 3 eV on Cu)", "program": "dft", "known_error": "On oxides, oxysalts and halides of mono- and divalent Cu in our tests, each left out of the fit of its elements' energies, it missed measured formation enthalpies by 0.02 eV per atom on average. Its competing phases and elements may have used any of our builds. Put on one zero, their energies agreed within 0.13 meV per atom in nine of ten, but about one magnetic run in fifty ended in another state."}, "notes": ["A learned potential took the relaxation's first steps, and DFT finished it. No distortion of lower symmetry was looked for, except any that an order of spins or orbitals brings, so the crystal may be unstable against one.", "The hull is built from a list of measured and predicted phases of these elements, in the same method. Most of those were relaxed by a learned potential and then loosely by DFT, which in a few left the potential's cell as it was.", "The energies of the metals with a U, and of O₂, F₂ and Cl₂, each have a shift that is fitted to measured formation enthalpies.", "A label such as Cl1 counts that element's sites, in the structure's order.", "The formation energy is relative to bcc Li, Cu's fitted energy and Cl₂'s fitted energy.", "Its gap is called direct or indirect in the zone of the magnetic cell, which is twice as large as the crystal's primitive cell and folds its bands.", "In our tests on five chlorides and bromides, the gap in r²SCAN with a U was up to 1.5 eV too narrow.", "r²SCAN+U can choose the wrong magnetic order, or give one to a crystal that really has none."], "caution": "Some of these results are doubtful; see the notes after them.", "structure": {"cell": {"a": 7.347, "b": 9.919, "c": 3.683, "beta": 93.72}, "sites": [["Li", "4e", 0.25, 0.25, 0], ["Cu", "2c", 0, 0, 0.5], ["Cl", "4h", 0, 0.235, 0.5], ["Cl", "4i", 0.2379, 0, 0.9375]], "relaxed_in": "r²SCAN+U (U = 3 eV on Cu)", "before_relaxation": {"source": "a calculated one, made by putting other elements into a structure from the Materials Project or the Crystallography Open Database and relaxing it with the learned potential PET-OMat", "space_group": "C2/m", "cell": {"a": 7.444, "b": 9.938, "c": 3.758, "beta": 95.78}, "sites": [["Li", "4e", 0.25, 0.25, 0], ["Cu", "2c", 0, 0, 0.5], ["Cl", "4h", 0, 0.2348, 0.5], ["Cl", "4i", 0.2405, 0, 0.9342]]}}, "values": {"formation_energy_eV_per_atom": -1.488, "energy_above_hull_meV_per_atom": 9, "band_gap_eV": 1.6, "gap_is_direct": false, "least_direct_gap_eV": 1.68, "density_g_per_cm3": 2.72, "volume_Å3_per_atom": 19.13, "magnetic_order": "antiferromagnetic", "kind_of_order_is_decided_in_this_method": true, "net_moment_μB_per_formula_unit": 0.0, "dimensions_of_bonding": 3, "is_polar": false, "nearest_neighbours_Å": {"Cu–Cl": 2.3, "Li–Cl": 2.49}, "neighbours": {"Li": "6 Cl (2 at 2.49, 2 at 2.52 and 2 at 2.69 Å) [LiCl₆ octahedron, angles 82 to 98°]", "Cu": "6 Cl (2 at 2.30, 2 at 2.33 and 2 at 2.80 Å) [CuCl₆ octahedron, uneven bonds]", "Cl1": "1 Cu at 2.33 Å and 4 Li (2 at 2.52 and 2 at 2.69 Å)", "Cl2": "2 Cu at 2.30 and 2.80 Å and 2 Li at 2.49 Å"}, "shortest_distances_of_other_pairs_Å": {"Li–Cu": 3.53, "Li–Li": 3.67, "Cu–Cu": 3.68}, "lowest_mixture_of_other_formulas": [{"formula": "LiCl", "space_group": "Fm-3m", "share_of_atoms": 0.571, "formation_energy_eV_per_atom": -2.059, "structure_is_from": "the Materials Project"}, {"formula": "CuCl2", "space_group": "C2/m", "share_of_atoms": 0.429, "formation_energy_eV_per_atom": -0.75, "structure_is_from": "the Materials Project"}], "energy_above_that_mixture_meV_per_atom": 9}, "notes_on_the_results": {"notes": ["Through its 6 Cl, Li shares edges with 4 Li and 4 Cu, and corners with 6 Li (Li–Cl–Li 169 to 174°). Through its 6 Cl, Cu shares edges with 8 Li and 2 Cu.", "Another structure of this formula, one built by analogy in space group I4/mmm, lies 39 meV per atom above the crystal.", "Occupations of the d shells' natural orbitals, out of 1 for each spin, with U = 3 eV on Cu: Cu, majority 1.00 × 3, 0.99 × 2 and minority 1.00 × 3, 0.99, 0.45.", "The electrons with a U may settle in several states, and this is the lowest that a search found in this cell."]}, "run_times": {"relaxation_and_ground_state": ["r²SCAN+U single point, 16 runs: from 7 s (7 atoms, 72 k-points, light settings) to 28 s (7 atoms, 300 k-points, spin-polarised) on 4 vCPUs (Intel Xeon), summing to 3.6 min.", "r²SCAN+U single point, 4 runs (spin-polarised): from 7 s (28 atoms, 32 k-points, light settings) to 13 s (14 atoms, 150 k-points) on 16 vCPUs, summing to 43 s.", "r²SCAN+U search for the lowest filling of the orbitals, 2 runs (spin-polarised, light settings): 7 s (14 atoms, 8 k-points) and 9 s (7 atoms, 16 k-points) on 4 vCPUs (Intel Xeon).", "r²SCAN+U relaxation (7 atoms, 72 k-points, spin-polarised, 5 steps): 18 s on 4 vCPUs (Intel Xeon).", "r²SCAN+U single point with band energies, 2 runs (14 atoms, 150 k-points, spin-polarised): 10 s (bands at 15 k-points) and 14 s (bands at 75 k-points) on 16 vCPUs.", "Together these used 35 vCPU-minutes."]}}